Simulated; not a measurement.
{"formula": "Sr3Zn2Sn3", "space_group": "Cmcm", "property": "optical response and colour of a metal", "method": {"name": "r²SCAN", "program": "dft", "known_error": "In our tests on 21 metals, its reflectance near 633 nm missed the measured one by 4 percentage points in the median, but by 19 to 28 in copper, TiN and AuAl₂, and in an earlier test by 38 in VN."}, "notes": ["The spectrum is that of independent particles, without local fields or spin–orbit coupling. The free electrons' damping isn't calculated, but taken as 0.1 eV. The transitions between bands are smeared by 0.1 eV, and their lifetimes, which would smooth peaks and dips, are left out.", "A reflectance is a flat surface's at normal incidence, and the colour is that of its mirror reflection in daylight. They and ε are means over polarisations. The film is free-standing and has that mean ε, and the sunlight is AM1.5G. The sphere is far smaller than the wavelength, and a value for a range is a mean over photon energy."], "caution": "Some of these results are doubtful; see the notes after them.", "structure": {"cell": {"a": 4.926, "b": 11.524, "c": 16.013}, "sites": [["Sr", "4c", 0, 0.1284, 0.25], ["Sr", "8f", 0, 0.4074, 0.109], ["Zn", "8f", 0, 0.2891, 0.5962], ["Sn", "4c", 0, 0.8265, 0.25], ["Sn", "8f", 0, 0.1192, 0.0356]], "relaxed_in": "r²SCAN", "starting_structure": "a guess, made by putting other elements into a known structure and scaling its cell"}, "values": {"unscreened_plasma_energy_of_free_electrons_eV": null, "polarisation_of_plasmon_and_onset": "none, as they are those of the mean ε", "lowest_plasmon_eV": null, "interband_onset_eV": null, "reflectance_percent": {"450 nm": 59, "550 nm": 52, "633 nm": 54, "650 nm": 54}, "permittivity_at_633_nm": {"ε1": 7.0, "ε2": 25}, "interband_ε2": {"0.5 eV": 7.3, "0.75 eV": 13, "1 eV": 19, "1.25 eV": 18, "1.5 eV": 22, "2 eV": 24, "3 eV": 16, "5 eV": 5.0}, "colour_CIELAB": {"L*": 78, "a*": 1, "b*": -5, "C*": 6}, "sunlight_absorbed_by_an_opaque_piece_percent": 47, "daylight_through_a_10_nm_film_percent": 18, "width_of_hyperbolic_range_eV": 0.0, "absorption_of_a_small_sphere_in_water_um2_per_um3": {"400 to 700 nm": 11, "700 to 1350 nm": 3.1}, "mean_interband_ε2_from_800_to_2500_nm": 16}, "ground_state": {"method": "r²SCAN", "program": "dft", "energy_above_hull_meV_per_atom": 49, "magnetic_order": "none"}, "notes_on_the_results": {"notes": ["In this method it is a semimetal, whose few free carriers depend on how the Fermi level is smeared. Their plasma energy comes out about 1.2 eV (1.6 along a, 0.9 along b and 0.9 along c), which is too rough to count as a value, and the plasmon gets none either.", "Up to 8 eV, the mean ε₂ of the transitions between bands has local peaks of 28 at 1.8 eV and 28 at 2.5 eV. It is already over 1 at 0.3 eV, the lowest energy that is looked at, so no onset is given.", "At 633 nm, by axis, ε is 9.3 + 18i along a, 3.2 + 33i along b and 8.7 + 25i along c. Depending on the polarisation, it reflects 47% along a, 60% along b and 53% along c, a contrast of 13 points.", "The absorption of a small sphere of it in water has no strong, clear peak between 0.5 and 5 eV, but rises to 108 μm² per μm³ by 5 eV. The sphere's plasmon needs ε₁ near −3.5 and a small ε₂.", "From 2.48 eV to 2.61 eV, ε₁ is negative for one polarisation and positive for another. But to count as hyperbolic it has to be larger in size than ε₂ in both, and no such range is 0.05 eV wide. Within that stretch it comes nearest at 2.52 eV, where ε is 2.7 + 24i along a, −3.5 + 33i along b and −2.5 + 26i along c."]}, "run_times": {"this_property": ["r²SCAN single point with independent-particle optics (16 atoms, 180 k-points, 249 bands, k·p interpolation between the k-points): 56 s on 16 vCPUs (AMD EPYC)."]}}